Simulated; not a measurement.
{"formula": "Sr2MgWO6", "space_group": "Fm-3m", "property": "band gap", "method": {"name": "HSE06, without phonons or spin–orbit coupling, but for the values that name the coupling", "program": "dft"}, "notes": ["The change that spin–orbit coupling makes to the gap is from HSE06 made self-consistent with it.", "The remaining notes are on the crystal's structure and ground state.", "A real form can lie above another if it is made at high pressure or temperature. DFT can also misrank two forms, as r²SCAN puts rutile above anatase, and hcp Co above bcc."], "caution": "The crystal's structure or ground state is in some doubt; see the notes after the results.", "structure": {"cell": {"a": 7.911}, "sites": [["Sr", "8c", 0.25, 0.25, 0.25], ["Mg", "4a", 0, 0, 0], ["W", "4b", 0.5, 0.5, 0.5], ["O", "24e", 0.2581, 0, 0]], "relaxed_in": "r²SCAN", "starting_structure": "a calculated one from the Materials Project"}, "values": {"band_gap_eV": 4.33, "gap_type": "indirect", "valence_top_at": "Γ", "conduction_bottom_at": "X", "least_direct_gap_eV": 4.41, "least_direct_gap_at": "X", "band_gap_with_spin_orbit_eV": 4.31, "gap_type_with_spin_orbit": "direct, or nearly so", "least_direct_gap_with_spin_orbit_eV": 4.31}, "measured": ["Measured on Sr2MgWO6 (phase not stated): optical gap 3.6 eV (absorption onset, approximate).", "Measured on Sr2MgWO6 (I4/m): optical gap 3.6 eV (onset of absorption, approximate).", "Measured on Sr2MgWO6 (I4/m): optical gap 3.6 eV (at room temperature, from the onset of optical absorption)."], "ground_state": {"method": "r²SCAN", "program": "dft", "energy_above_hull_meV_per_atom": 6, "band_gap_eV": 3.31, "band_gap_with_spin_orbit_eV": 3.29, "magnetic_order": "none"}, "notes_on_the_results": {"notes": ["The remaining notes are on the crystal's structure and ground state.", "The crystal lies 6 meV per atom above another structure of this formula, one from the Materials Project in space group I4/m."], "on_the_method": {"known_error": "In our tests on 35 oxides of early transition metals to which it gave over 4 eV, HSE06's gap was always wider than the measured one, mostly an edge of absorption, by 1.0 eV on average."}}, "run_times": {"this_property": ["HSE06 single point (10 atoms, 4×4×4 k-mesh): 7 s on 16 vCPUs (AMD EPYC).", "HSE06 single point with band energies (10 atoms, 3×3×3 k-mesh, bands at 1 k-point): 6 s on 16 vCPUs (AMD EPYC).", "HSE06+SOC single point with band energies (10 atoms, 3×3×3 k-mesh, bands at 1 k-point): 29 s on 16 vCPUs (AMD EPYC).", "Together these used 11 vCPU-minutes."]}}